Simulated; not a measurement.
{"formula": "Rb3SbO3Se", "space_group": "R3c", "property": "Mössbauer parameters", "of": {"nucleus": "121Sb"}, "method": {"name": "r²SCAN+rVV10", "program": "dft", "known_error": "In our tests its isomer shifts missed 16 measured ones by 0.5 mm/s on average, and its quadrupole couplings missed 83 measured ones of various elements, three of them Sb's, by 10% in the median."}, "notes": ["The parameters are for atoms at rest. Velocities are for the γ ray of 37.13 keV. The coupling is eQVzz, for the ground level's tabulated quadrupole moment Q of −543 mb (Stone, IAEA, INDC(NDS)-0833, 2021).", "The isomer shift is against InSb, from the density at the nucleus by a straight line that is fitted to the measured shifts of 16 sites. In our tests that line put InSb itself at +0.47 mm/s, and not at zero. How well it ranks similar crystals hasn't been tested.", "Spin–orbit coupling is left out, which can move the gradients at and beside Sb. In our tests it moved some heavy elements' by next to nothing, and Bi's in Bi₂Se₃ by over half.", "The remaining notes are on the crystal's structure and ground state.", "The gap in r²SCAN+rVV10 is typically 20 to 30% too narrow, by our tests."], "structure": {"cell": {"a": 10.505, "c": 12.83}, "sites": [["Rb", "18b", 0.0286, 0.4208, 0], ["Sb", "6a", 0, 0, 0.4998], ["O", "18b", 0.1886, 0.0508, 0.9501], ["Se", "6a", 0, 0, 0.1933]], "relaxed_in": "r²SCAN+rVV10", "starting_structure": "a calculated one, made by putting other elements into a structure from the Materials Project or the Crystallography Open Database and relaxing it with the learned potential PET-OMat"}, "values": {"sites": {"Sb": {"isomer_shift_mm_per_s": 4.92, "quadrupole_coupling_mm_per_s": -3.02, "Vzz_1e21_V_per_m2": 6.89, "asymmetry": 0, "Vzz_axis": "along c"}}}, "ground_state": {"method": "r²SCAN+rVV10", "program": "dft", "energy_above_hull_meV_per_atom": 68, "magnetic_order": "none"}, "notes_on_the_results": {"notes": ["By Löwdin's projections, Sb's valence shell holds 1.14 s and 2.07 p electrons, of which the p orbital along the axis of Vzz holds 0.77 electrons, and the two across it 0.65 each on average. These counts move charge from anions to cations, so they compare only between sites with like neighbours, and to about 0.03 electron. In our tests an imbalance of under 0.2 electron followed the gradient poorly. In a few test crystals an s electron was worth about −19 mm/s of shift, and a p electron +1."]}, "run_times": {"this_property": ["r²SCAN+rVV10 single point with electric field gradients (16 atoms, 108 k-points): 29 s on 4 vCPUs (Intel Xeon).", "r²SCAN+rVV10 single point (16 atoms, 108 k-points): 37 s on 4 vCPUs (Intel Xeon).", "Together these used 4.4 vCPU-minutes."]}}